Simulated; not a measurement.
{"series": "Sn in place of Al at the grain boundaries of RhAl (CsCl type)", "what_changes": "the boundary", "about": "These values are gathered from the members' own records, and the series may have further members that aren't given here. A pair of members is compared in the methods that have both. The methods disagree on it if two put it in opposite orders, each by more than any stated margin, and it's otherwise too close to tell if one is within that margin. Signs are counted likewise. A percentage is null where the mean size is within the margin. Agreement between methods doesn't show that they're right.", "quantities": [{"quantity": "segregation energy, in eV: the guest's lowest form at the boundary less its lowest in the bulk, so negative where it's bound", "methods_and_checks": ["r²SCAN relaxations, from a learned potential's search, with the other methods as single points on those structures, scaled to their own lattices. They're at 0 K, with one guest in a small periodic cell. A guest is kept to its named sort of site, in the bulk too, though it may prefer another. In our tests on 6 cases in conducting compounds, twice the area moved the lowest segregation energy by 0.03 eV on average (3% of the mean size, and at most 0.05 eV), and the change in the work of separation by 0.02 eV on average (2% of the mean size, and at most 0.03 eV). Harder searches on other potentials found a form over 0.05 eV lower, in the bulk or at the boundary, in 1 of 20 random cases, and on the faces in 1 of 20. The wider cells were of NiAl, RuAl and TiN, the searches were in those, ZrN and TaN, and neither had a silicide or an antisite. Too few measurements could be compared to pass or fail our segregation energies in conducting compounds. Against the only one, a loosely measured free energy in NiAl, r²SCAN bound the guest too strongly, by 438% of the measured size."], "members": [{"member": "Σ3 (112)[1-10] symmetric tilt boundary", "r²SCAN": -0.89, "PBEsol": -0.84, "RPBE": -0.83}, {"member": "Σ5 (310)[001] symmetric tilt boundary", "r²SCAN": -1.6, "PBEsol": -1.49, "RPBE": -1.45}, {"member": "Σ3 (111)[1-10] symmetric tilt boundary", "r²SCAN": -0.78, "PBEsol": -0.71, "RPBE": -0.72}], "agreement": {"margin": 0.05, "all methods": {"on_each_member's_sign": {"agree": 3, "disagree": 0}, "on_each_pair's_order": {"agree": 3, "disagree": 0}}, "PBEsol against r²SCAN": {"on_each_member's_sign": {"agree": 3, "disagree": 0}, "on_each_pair's_order": {"agree": 3, "disagree": 0}, "mean_difference": 0.0767, "mean_absolute_difference_as_percent_of_the_mean_size": 7.0, "mean_absolute_difference_in_changes_between_members_as_percent_of_their_mean_size": 7.3}, "RPBE against r²SCAN": {"on_each_member's_sign": {"agree": 3, "disagree": 0}, "on_each_pair's_order": {"agree": 3, "disagree": 0}, "mean_difference": 0.09, "mean_absolute_difference_as_percent_of_the_mean_size": 8.3, "mean_absolute_difference_in_changes_between_members_as_percent_of_their_mean_size": 11.0}}}, {"quantity": "change in the ideal work of separation, in eV for each guest, when the boundary is parted into two free faces, with the guest in its lowest form on or just under either face", "methods_and_checks": ["r²SCAN relaxations, from a learned potential's search, with the other methods as single points on those structures, scaled to their own lattices. They're at 0 K, with one guest in a small periodic cell. A guest is kept to its named sort of site, in the bulk too, though it may prefer another. In our tests on 6 cases in conducting compounds, twice the area moved the lowest segregation energy by 0.03 eV on average (3% of the mean size, and at most 0.05 eV), and the change in the work of separation by 0.02 eV on average (2% of the mean size, and at most 0.03 eV). Harder searches on other potentials found a form over 0.05 eV lower, in the bulk or at the boundary, in 1 of 20 random cases, and on the faces in 1 of 20. The wider cells were of NiAl, RuAl and TiN, the searches were in those, ZrN and TaN, and neither had a silicide or an antisite. Too few measurements could be compared to pass or fail our changes to cohesion in conducting compounds. r²SCAN had the right sign for 0 of 2 guests that mechanical tests find to strengthen NiAl's boundaries, or for 2 of 2 with the guest left where the cut finds it. No other compound was checked."], "members": [{"member": "Σ3 (112)[1-10] symmetric tilt boundary", "r²SCAN": -1.46, "PBEsol": -1.39, "RPBE": -1.39}, {"member": "Σ5 (310)[001] symmetric tilt boundary", "r²SCAN": -0.78, "PBEsol": -0.73, "RPBE": -0.82}, {"member": "Σ3 (111)[1-10] symmetric tilt boundary", "note": "So its faces are metastable, and the value of a guest that disturbs them is unsure by up to about 0.3 eV. ", "r²SCAN": -2.1, "PBEsol": -2.0, "RPBE": -2.02}], "agreement": {"margin": 0.05, "all methods": {"on_each_member's_sign": {"agree": 3, "disagree": 0}, "on_each_pair's_order": {"agree": 3, "disagree": 0}}, "PBEsol against r²SCAN": {"on_each_member's_sign": {"agree": 3, "disagree": 0}, "on_each_pair's_order": {"agree": 3, "disagree": 0}, "mean_difference": 0.0733, "mean_absolute_difference_as_percent_of_the_mean_size": 5.1, "mean_absolute_difference_in_changes_between_members_as_percent_of_their_mean_size": 3.8}, "RPBE against r²SCAN": {"on_each_member's_sign": {"agree": 3, "disagree": 0}, "on_each_pair's_order": {"agree": 3, "disagree": 0}, "mean_difference": 0.0367, "mean_absolute_difference_as_percent_of_the_mean_size": 4.4, "mean_absolute_difference_in_changes_between_members_as_percent_of_their_mean_size": 9.1}}}]}